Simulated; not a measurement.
{"material": "amorphous Si₂₀Te₈₀", "family": "selector and phase-change alloys", "design": {"base": "Te", "second": "Si", "second_percent": 20, "third": null, "third_percent": 0, "fourth": null, "fourth_percent": 0}, "nominal_atomic_percent": {"Si": 20.0, "Te": 80.0}, "method": "A learned potential (a NEP) cooled 6 melts of about 100 atoms (starting temperature 1200 K) at 0.7 K/ps, under 0.3 GPa, and another, PET-MAD, annealed them. r²SCAN+rVV10 then relaxed each glass's atoms and volume at 0 K. The melts were cooled under a load, which was chosen to bring six trial glasses near their measured densities. So fast a quench leaves more disorder than a real glass has, and the composition may really crystallise or unmix. VASP then calculated the cells in r²SCAN+rVV10 at one k-point, without spin. A cell counts as relaxed if no force is over 0.15 eV/Å. A learned potential proposes how the ions follow a strain or a field, and directions in which it slides are pinned. That can leave one cell's modulus a fifth too high. The moduli are Voigt's averages, an upper bound. Neighbours are counted within 0.4 Å of the sum of their covalent radii but not across four-membered rings, and their means are over the atoms. The mean bond length averages each kind of bond's median. The formation energy is from the elements' crystals and molecules, whose runs had their own cutoff and k-meshes, with no correction. The electrons' responses are plain r²SCAN's. The spectrum is of independent electrons on a finer mesh, with the empty bands raised by HSE06's shift. Tauc's line is fitted where α is 100,000 to 400,000 per cm. The index is at 1550 nm, from that spectrum alone. The index leaves out the defects' absorption, below the Tauc gap or under 0.25 eV in r²SCAN. A nearly gapless cell's index can be a fifth from the others'.", "check_against_measurements": {"summary": "Against measurements on chalcogenide films and glasses, this method's mean error, and its root-mean-square error in a change, were: density 3% low and 4% (32 cases, and 1 with no value); Young's modulus 14% low and 20% (32 cases); index 7% high and 11% (18 cases); dielectric constant κ 4% high and 24% (8 cases, and 2 with no value); Tauc gap 22% low and 29% (27 cases). Over amorphous materials of all sorts, they were 1% high and 2% for 50 bond lengths, and 1% high and 13% for 53 coordination numbers. Between like materials the Tauc gap did no better than predicting no change. There were too few cases to judge dielectric constant κ. No formation energy or thermal conductivity was compared.", "properties": {"density": {"bar": "met", "least_change_taken_as_resolved": "10%"}, "Young's modulus": {"bar": "missed, with an error in a change of 20%, against a bar of 13% and 44% for predicting no change", "least_change_taken_as_resolved": "22%"}, "refractive index": {"bar": "missed, with an error in a change of 11%, against a bar of 3.5% and 22% for predicting no change", "least_change_taken_as_resolved": "13%"}, "mean bond length": {"bar": "missed, with an error in a change of 2.7% among films, against a bar of 2% and 22% for predicting no change", "least_change_taken_as_resolved": "4%"}, "mean coordination number": {"bar": "missed, with an error in a change of 13% (15% among films), against a bar of 10% and 69% for predicting no change", "least_change_taken_as_resolved": "17%"}}, "failed": {"Tauc gap, between like materials": "an error in a change of 29%, against a bar of 9% and 24% for predicting no change"}}, "remarks": ["Tauc's line is fitted to the cells' mean r²SCAN spectrum of independent electrons, raised by that much, where α is 100,000 to 400,000 cm⁻¹."], "density_g_per_cm3": {"mean": 4.913, "standard_error": 0.02, "cells": 6}, "youngs_modulus_gpa": {"mean": 17.701, "standard_error": 0.446, "cells": 6}, "refractive_index": {"mean": 3.607, "standard_error": 0.075, "cells": 4}, "tauc_gap_ev": {"mean": 0.891, "standard_error": 0.023, "cells": 4}, "mean_coordination": {"mean": 2.5, "standard_error": 0.014, "cells": 6}, "mean_bond_length_angstrom": {"mean": 2.64, "standard_error": 0.004, "cells": 6}, "formation_energy_ev_per_atom": {"mean": 0.055, "standard_error": 0.002, "cells": 6}, "reuss_lower_bound_on_youngs_modulus_gpa": 16.055, "neighbours": {"Si": {"Si": {"number": 0.267, "median_distance_angstrom": 2.345}, "Te": {"number": 3.742, "median_distance_angstrom": 2.535}}, "Te": {"Si": {"number": 0.935, "median_distance_angstrom": 2.535}, "Te": {"number": 1.188, "median_distance_angstrom": 2.82}}}, "spectrum": {"note": "Near and below the gap it includes the defect states that so fast a quench leaves.", "photon_energy_ev": [0.4, 0.9, 1.4, 1.9, 2.4, 2.9, 3.4, 3.9], "epsilon_2": [0.0, 0.831, 4.332, 9.743, 12.078, 12.465, 10.545, 8.987]}, "notes_on_the_results": {"remarks": ["Cell 1 gave no response to a field. Its Born charges missed their sum rule by over 0.1 e an atom, as a stalled run's can, and it is left out.", "Cell 2 gave no response to a field. Its gap in r²SCAN is under 0.25 eV, which is too narrow for a finite field.", "Cell 3 gave no response to a field. Its Born charges missed their sum rule by over 0.1 e an atom, as a stalled run's can, and it is left out.", "HSE06's highest filled and lowest empty levels at Γ, which may be a defect's, lie 0.89, 0.44, 0.87, 1.09 eV apart in the cells. It puts the six levels on each side of the gap 0.38 eV further apart, on average, than r²SCAN does.", "The cells' own indices are 3.558, 3.646, 3.785, 3.431, and those cells' mean density is 4.939 g/cm³."]}, "run_times": ["melt and quench on a learned NEP in LAMMPS, and an anneal on PET-MAD-S 1.6, 6 runs (100 atoms): 786 to 1,283 s each on 4 vCPUs (AMD EPYC).", "r²SCAN+rVV10 relaxation in VASP, 6 runs (100 atoms): 916 to 1,915 s each on 16 vCPUs (AMD EPYC, Intel Xeon).", "r²SCAN response to a field in VASP, 3 runs (100 atoms): 3,107 to 12,221 s each on 16 vCPUs (AMD EPYC, Intel Xeon).", "r²SCAN+rVV10 elastic constants in VASP, 6 runs (100 atoms): 829 to 1,764 s each on 16 vCPUs (AMD EPYC, Intel Xeon).", "HSE06 levels in VASP, 4 runs (100 atoms): 162 to 229 s each on 16 vCPUs (AMD EPYC, Intel Xeon).", "r²SCAN optical spectrum in VASP, 4 runs (100 atoms): 590 to 1,138 s each on 16 vCPUs (AMD EPYC, Intel Xeon).", "r²SCAN response to a field in VASP, with no result: 156 s on 16 vCPUs (AMD EPYC).", "r²SCAN+rVV10 force constants in VASP (100 atoms): 766 s on 16 vCPUs (AMD EPYC)."]}